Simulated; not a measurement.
{"formula": "Mg4CdS5", "space_group": "P3m1", "property": "large polarons", "method": {"name": "r²SCAN, by Fröhlich's model and Feynman's solution of it, from the band masses, the Born charges and the vibrations at Γ", "program": "dft", "known_error": "In our tests on six simple semiconductors and halides, the electrons' coupling lay within 20% of the value that follows from measurements in five (listed by Devreese, arXiv:cond-mat/0004497) and was half of it in CuCl (whose measured phonon we took from memory), and holes, edges of d or f bands and compounds of Pb, Bi or Po weren't tested."}, "notes": ["Masses are in electron masses, at the polar phonons' energy from each band edge, and α is the Fröhlich coupling. The model leaves out short-range forces, which can trap a carrier whatever its α.", "The remaining notes are on the crystal's structure and ground state.", "The gap in r²SCAN is typically 20 to 30% too narrow, by our tests."], "structure": {"cell": {"a": 4.055, "c": 32.621}, "sites": [["Mg", "1a", 0, 0, 0], ["Mg", "1a", 0, 0, 0.1967], ["Mg", "1a", 0, 0, 0.3936], ["Mg", "1a", 0, 0, 0.5905], ["Mg", "1a", 0, 0, 0.7954], ["Mg", "1b", "1/3", "2/3", 0.0983], ["Mg", "1b", "1/3", "2/3", 0.2952], ["Mg", "1b", "1/3", "2/3", 0.4921], ["Cd", "1b", "1/3", "2/3", 0.6916], ["Cd", "1b", "1/3", "2/3", 0.8963], ["S", "1a", 0, 0, 0.1215], ["S", "1a", 0, 0, 0.3184], ["S", "1a", 0, 0, 0.5153], ["S", "1a", 0, 0, 0.72], ["S", "1a", 0, 0, 0.9246], ["S", "1b", "1/3", "2/3", 0.023], ["S", "1b", "1/3", "2/3", 0.2199], ["S", "1b", "1/3", "2/3", 0.4168], ["S", "1b", "1/3", "2/3", 0.6134], ["S", "1b", "1/3", "2/3", 0.8181]], "relaxed_in": "r²SCAN", "starting_structure": "a calculated one from the Alexandria database"}, "values": {"electron_frohlich_coupling": 1.14, "electron_polaron_binding_meV": 56, "electron_polaron_mass_m_e": 0.51, "hole_frohlich_coupling": null, "hole_polaron_binding_meV": null, "hole_polaron_mass_m_e": null, "mean_longitudinal_polar_phonon_meV": 48}, "ground_state": {"method": "r²SCAN", "program": "dft", "energy_above_hull_meV_per_atom": 21, "magnetic_order": "none"}, "notes_on_the_results": {"notes": ["ε∞ is 4.05 and ε₀ is 6.79, and 1/ε∞ − 1/ε₀, as a mean over directions, is 0.0996. The longitudinal polar modes that screen most lie at about 50 meV.", "Electrons, at Γ: the conductivity mass is 0.40, and α uses ⟨√m⟩² = 0.45. Summed over the polar modes, α is 1.14, and with a mean phonon of 49 meV the length √(ħ/2mω) is 13.2 Å. The polaron is bound by 56.0 meV, and its mass is 0.51. With the band's anisotropy, the coupling adds to the polaron's mass, to first order, as α = 1.41 would in a round band. By direction and band, the masses run from about 0.26 to 2.9 or more, so one mass stands for them only roughly.", "Holes, at A: by our interpolation, one of their bands is flat, or curves the other way, in some direction, so no mass is given, and the model isn't applied.", "Each band within 0.12 eV of an edge is calculated out to 0.4 Å⁻¹ from it, and interpolated smoothly between the calculated directions. The conductivity mass is from the carriers' mean squared speed in those bands, by Boltzmann's weights. Their kT is set to two fifths of the phonons' energy, so that a parabolic band's current would be carried at that energy.", "For the coupling and the range of masses, a band is taken as a parabola in each direction, which understates α and the polaron's mass where it flattens further out. Where it doesn't reach the phonons' energy, the parabola is fitted where it comes nearest to that, and is rough. In the coupling, a split-off band counts by its Boltzmann factor at 300 K, or is left out if it's over 0.04 eV away and flat in some direction. A polaron's mass is the conductivity mass times the factor that Feynman's whole solution gives for the ellipsoid that best fits its band."]}, "run_times": {"this_property": ["r²SCAN DFPT Γ-point phonons, permittivity and Born charges with their ground state (20 atoms, 49 k-points, further k-points of its own for the field's response): 2.1 min on 16 vCPUs (AMD EPYC).", "r²SCAN single point with band energies, 2 runs (20 atoms, 36 k-points, bands at 56 k-points): 15 to 26 s each on 16 vCPUs (AMD EPYC).", "r²SCAN single point with band energies (20 atoms, 36 k-points, bands at 169 k-points): 96 s on 4 vCPUs (Intel Xeon).", "Together these used 51 vCPU-minutes."]}}